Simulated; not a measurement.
{"formula": "W3TeO12", "space_group": "P1", "property": "band gap under pressure", "method": {"name": "r²SCAN, from cells of slightly less and more volume with the shape and atoms relaxed, at 0 K", "program": "dft", "known_error": "In our tests of r²SCAN on nine mostly stiff crystals without moments, the gap's dE/d ln V was on average 1.0 eV from the measured one and its dE/dP 7 meV per GPa, though a soft crystal's error per GPa can be many times that."}, "notes": ["The slopes leave out spin–orbit coupling, which can change them.", "The remaining notes are on the crystal's structure and ground state.", "The gap in r²SCAN is typically 20 to 30% too narrow, by our tests."], "caution": "Some of these results are doubtful; see the notes after them.", "values": {"gap_slope_with_pressure_meV_per_GPa": null, "gap_slope_with_log_volume_eV": null, "least_direct_gap_slope_with_log_volume_eV": null, "hydrostatic_bulk_modulus_GPa": 55.3}, "structure": {"cell": {"a": 5.147, "b": 5.312, "c": 7.391, "alpha": 87.63, "beta": 89.99, "gamma": 89.99}, "sites": [["W", "1a", 0, 0, 0], ["W", "1a", 0.0048, 0.0465, 0.4999], ["W", "1a", 0.4928, 0.5005, 0.0239], ["Te", "1a", 0.4984, 0.5456, 0.5237], ["O", "1a", 0.0888, 0.0458, 0.2665], ["O", "1a", 0.2, 0.3328, 0.9785], ["O", "1a", 0.207, 0.7552, 0.5687], ["O", "1a", 0.2891, 0.2526, 0.5677], ["O", "1a", 0.2993, 0.8332, 0.9754], ["O", "1a", 0.4083, 0.5448, 0.2713], ["O", "1a", 0.5927, 0.5396, 0.7735], ["O", "1a", 0.7047, 0.2388, 0.066], ["O", "1a", 0.7095, 0.8349, 0.4736], ["O", "1a", 0.7893, 0.3345, 0.4745], ["O", "1a", 0.7969, 0.7386, 0.0647], ["O", "1a", 0.9082, 0.0383, 0.768]], "relaxed_in": "r²SCAN", "starting_structure": "a calculated one from the Materials Project"}, "ground_state": {"method": "r²SCAN", "program": "dft", "energy_above_hull_meV_per_atom": 15, "band_gap_eV": 2.34, "band_gap_with_spin_orbit_eV": 2.33, "magnetic_order": "none"}, "notes_on_the_results": {"notes": ["With 2% less and more volume (steps of 0.02 in ln V), and the shape and atoms relaxed, the pressure changes by +1.14 and −1.07 GPa, which is a bulk modulus of 55.3 GPa. Each 1% of volume changes a by 0.49%, b by 0.19% and c by 0.31%, and the angles too.", "The r²SCAN gap changes by +74 meV when squeezed and by −82 meV when stretched. Those make no single slope. The squeezed side alone gives a dE/d ln V of −3.72 eV and the stretched side −4.12, and neither counts as a result.", "The least direct gap is given no slope, since the cell folds the bands of a smaller one."]}, "run_times": {"this_property": ["r²SCAN relaxation in a fixed cell, 9 runs (16 atoms, 192 k-points): from 30 s (3 steps) to 66 s (7 steps) on 16 vCPUs (AMD EPYC), summing to 7.2 min.", "r²SCAN single point with band energies, 3 runs (16 atoms, bands at 72 k-points): from 12 s (54 k-points) to 17 s (48 k-points) on 16 vCPUs (AMD EPYC), summing to 43 s.", "Together these used 2.1 vCPU-hours."]}}